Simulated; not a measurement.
{"formula": "LiCdAs", "space_group": "F-43m", "property": "surface energy and band edges", "of": {"face": "(1 0 0)", "termination": "half a plane of LiCd, with As at 1.57 Å beneath it as cut"}, "method": {"name": "r²SCAN on a slab, with HSE06 for the band edges that are marked so", "program": "dft", "known_error": "In our tests on ten faces, ionisation energies were on average 0.4 eV off in HSE06 and 0.8 in r²SCAN, and up to 1.1 and 1.7 too low (MgO), and seven faces' affinities 0.3 and 0.4 eV off on average, and up to 0.9 and 1.2; the surface energy is untested."}, "notes": ["The cut leaves half of one plane on each side, and a face that ends in a whole plane can have very different values.", "The slab is bare and stoichiometric. A learned potential (PET-OMat) chose its cut and starting positions, from which r²SCAN relaxed it, with its middle held. A reconstruction may have been missed."], "caution": "Some of these results are doubtful; see the notes after them.", "values": {"surface_energy_J_per_m2": 0.84, "ionisation_energy_eV": 3.53, "electron_affinity_eV": 3.09, "ionisation_energy_hse06_eV": 3.67, "electron_affinity_hse06_eV": 2.98, "gap_at_face_eV": 0.44, "tensile_surface_stress_averaged_over_directions_N_per_m": 0.0, "outer_atoms_move_out_from_slab_middle_A": {"Li": -0.22, "Cd": -1.28}}, "structure": {"cell": {"a": 6.278}, "sites": [["Li", "4a", 0, 0, 0], ["Cd", "4b", 0.5, 0.5, 0.5], ["As", "4c", 0.25, 0.25, 0.25]], "relaxed_in": "r²SCAN", "starting_structure": "a calculated one from the Materials Project", "slab": {"atoms": 42, "thickness_A": 22.0, "surface_cell": {"a": 6.28, "b": 6.28, "gamma": 90.0}}}, "ground_state": {"method": "r²SCAN", "program": "dft", "energy_above_hull_meV_per_atom": 0, "magnetic_order": "none"}, "notes_on_the_results": {"notes": ["Relaxing moves Li atoms by up to 1.4 Å, so the values are of a face that has rearranged, and may no longer end as it was cut.", "The cut breaks 10.1 Cd–As (2.72 Å) and 10.1 Li–As (2.72 Å) bonds per nm², besides 20.3 Li–Cd (3.14 Å) contacts, for the two new faces together.", "The remaining notes are on the crystal's structure and ground state.", "Learned potentials relaxed some other structures of this formula and put them higher, and DFT didn't calculate them, so one may still be lower.", "In r²SCAN, a gap as narrow as this crystal's is often half the real one, or less."]}, "run_times": {"this_property": ["The learned potential PET-OMat, first guess at the structure, which DFT may not use (3 atoms): 9 s on 4 vCPUs (AMD EPYC).", "The learned potential PET-OMat, screening and relaxations of candidate slabs, 5 runs (at most 128 atoms): from 31 s (1 face) to 2.7 min (7 faces) on 16 vCPUs, summing to 5.9 min.", "r²SCAN single point, 12 runs: from 9 s (6 atoms, 275 k-points) to 57 s (3 atoms, 3,510 k-points) on 4 vCPUs (AMD EPYC), summing to 4.8 min.", "r²SCAN single point, 12 runs: from 16 s (18 atoms, 169 k-points, cell with vacuum) to 3.2 min (84 atoms, 49 k-points, cell with vacuum) on 16 vCPUs (AMD EPYC), summing to 12 min.", "r²SCAN relaxation in a fixed cell, 4 runs (cell with vacuum): from 23 s (21 atoms, 20 k-points, 5 steps) to 53 s (42 atoms, 16 k-points, 5 steps) on 16 vCPUs (AMD EPYC), summing to 2.6 min.", "r²SCAN single point with band energies, 2 runs (cell with vacuum): 51 s (42 atoms, 25 k-points, bands at 16 k-points) and 60 s (30 atoms, 35 k-points, bands at 26 k-points) on 16 vCPUs (AMD EPYC).", "r²SCAN single point with band energies, 2 runs (3 atoms, bands at 1 k-point): 5 s (6×6×6 k-mesh) and 5 s (7×7×7 k-mesh) on 4 vCPUs (AMD EPYC).", "HSE06 single point (3 atoms, 6×6×6 k-mesh): 8 s on 16 vCPUs (AMD EPYC).", "HSE06 single point, 2 runs (cell with vacuum): 40 s (21 atoms, 12 k-points) and 59 s (30 atoms, 9 k-points) on 16 vCPUs (AMD EPYC).", "Together these used 6.7 vCPU-hours.", "These runs were for 6 cuts of its faces together."]}}